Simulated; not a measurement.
{"formula": "CaIr2Ge2", "space_group": "I4/mmm", "property": "electron–phonon coupling and superconductivity", "method": {"name": "Harmonic phonons and their coupling to the electrons by linear response in PBEsol, with spin–orbit coupling, and then the isotropic Eliashberg equations, with an assumed μ* of 0.13, the conventional value (arXiv:cond-mat/9604124), which we take at the phonons' root mean square energy", "program": "dft", "known_error": "In our tests on 11 heavy superconductors it gave 0.4 to 3.4 times the measured transition temperatures, and typically 0.8 times."}, "notes": ["The mesh of phonons stands for a supercell 12 Å wide. The electrons' smearing of 0.4 eV, with which the phonons were calculated, can hide a weak charge-density wave. For the sums over the Fermi surface, the phonons and their coupling were interpolated onto a much denser mesh.", "A transition temperature of zero means that none was found down to 0.1 K.", "It's in PBEsol since the DFT code's linear response in r²SCAN doesn't take spin–orbit coupling."], "caution": "Some of these results are doubtful; see the notes after them.", "structure": {"cell": {"a": 4.16, "c": 10.355}, "sites": [["Ca", "2a", 0, 0, 0], ["Ir", "4d", 0, 0.5, 0.25], ["Ge", "4e", 0, 0, 0.375]], "relaxed_in": "r²SCAN", "starting_structure": "a calculated one from the Materials Project"}, "values": {"electron_phonon_coupling_lambda": 0.24, "lambda_by_the_element_that_moves": {"Ca": 0.03, "Ir": 0.13, "Ge": 0.08}, "three_lowest_branches_share_of_lambda_percent": 38, "most_strongly_coupled_share_of_the_zone_that_gives_half_of_lambda_percent": 43, "superconducting_temperature_K": 0.0, "superconducting_temperature_at_other_mu_star_K": {"0.10": 0, "0.16": 0}, "superconducting_temperature_anisotropic_K": 0.0, "sommerfeld_coefficient_with_phonon_enhancement_mJ_per_K2_per_mol_of_formula_units": 4.1, "states_of_both_spins_at_fermi_level_per_eV_per_atom": 0.28, "plasma_energy_eV": 4.1, "root_mean_square_fermi_speed_1e6_m_per_s": 0.64, "coupling_weighted_logarithmic_mean_phonon_energy_meV": 15, "coupling_weighted_root_mean_square_phonon_energy_meV": 18, "lambda_times_mean_square_phonon_energy_meV2": 82, "phonon_energy_below_which_half_of_lambda_lies_meV": 14, "highest_phonon_energy_meV": 38}, "ground_state": {"method": "r²SCAN", "program": "dft", "energy_above_hull_meV_per_atom": 0, "magnetic_order": "none"}, "notes_on_the_results": {"notes": ["The values aren't for the structure given, but for the one to which it relaxes again in PBEsol without spin–orbit coupling, where its volume is 1.4% smaller.", "With an eighth of the points on the mesh for the Fermi surface, λ comes out 4% higher. The full mesh's density of states is within 3% of the converged one. The phonons' own mesh wasn't refined. At q = (0.5, 0, 0.5) in the reciprocal axes of the cell that is given, where a distortion would double the primitive cell, the phonons are merely interpolated, so an instability there could be missed."]}, "run_times": {"this_property": ["PBEsol single point, 2 runs (5 atoms): 5 s (128 k-points) and 8 s (972 k-points) on 4 vCPUs (AMD EPYC).", "PBEsol relaxation (5 atoms, 512 k-points, 5 steps): 10 s on 4 vCPUs (AMD EPYC).", "PBEsol+SOC DFPT electron–phonon coupling with its ground state, Boltzmann resistivity and Eliashberg equations (5 atoms, 432 k-points, 16-point q-mesh, 8,192-point fine k- and q-mesh): 44 min on 60 vCPUs (AMD EPYC).", "Together these used 44 vCPU-hours."]}}